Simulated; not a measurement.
{"formula": "FeNi3", "space_group": "Pm-3m", "property": "the elastic constants, and the bulk, shear and Young's moduli", "method": {"name": "small strains, starting from the crystal as relaxed in rVV10", "program": "VASP 6.6.1", "run_in": "rVV10", "as_run": ["VASP strained the relaxed crystal, in rVV10."], "in_general": "The cell is strained slightly along each independent direction, its atoms are relaxed, and the elastic constants are read from the stresses, in the ground state's own method and magnetic order. The moduli are Hill's means for a dense polycrystal at 0 K. They say how a perfect crystal gives at first, and nothing of when it yields or breaks. Our DFT code, VASP or ABINIT gives the forces and stresses, and our own scripts fit the constants to them. Outside our DFT code they also relax the atoms, and they correct VASP's stress for its cutoff."}, "notes": ["VASP strained the relaxed crystal, in rVV10."], "values": {"bulk_modulus_in_GPa": 195, "shear_modulus_in_GPa": 94, "Young's_modulus_in_GPa": 243}, "structure": {"cell": {"a": 3.56}, "sites": [["Fe", "1a", 0, 0, 0], ["Ni", "3c", 0, 0.5, 0.5]], "relaxed_in": "rVV10", "starting_structure": "a measured one from the Crystallography Open Database"}, "notes_on_the_results": {"notes": ["Elastic constants in GPa (atoms relaxed under strains of about 2%): C₁₁ = 274, C₁₂ = 156, C₄₄ = 128.", "A polycrystal, by Hill's mean: bulk modulus 195 GPa, shear modulus 94.2 GPa, Young's modulus 243 GPa, Poisson's ratio 0.29."]}, "run_times": {"this_calculation": ["The learned potential PET-OMat, finite-difference Hessian to precondition DFT's relaxation, 3 runs (4 atoms): 1 s each on 4 vCPUs (AMD EPYC), summing to 3 s.", "VASP, rVV10 relaxation in a fixed cell for the elastic constants, 3 runs (4 atoms, 21×21×21 k-mesh, spin-polarised, 1 step): 3.3 to 35 min each on 16 vCPUs, summing to 63 min.", "Together these used 17 vCPU-hours."]}}